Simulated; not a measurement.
{"formula": "YNp2O6", "space_group": "P-1", "property": "magnetic ordering temperature, exchange couplings and magnons", "method": {"name": "r²SCAN linear response, with a classical Monte Carlo", "program": "The DFT code and UppASD 6.0.2", "known_error": "Our tests had too few crystals with such spins to give its error."}, "notes": ["The spins are turned slightly, with all the electrons free to relax, and the energy is mapped on E = −Σ J e·e over pairs of unit vectors, so a positive J favours parallel spins.", "The response is on a k-mesh of 72 points, with 372 empty bands and a smearing of 0.05 eV.", "The response leaves out the U with which the crystal was relaxed.", "The Curie–Weiss temperature is much rougher than an ordering temperature, and can have the wrong sign where couplings compete.", "An element's sites are numbered as they come in the structure.", "The remaining notes are on the crystal's structure and ground state.", "The ground state's moments on neptunium are the spins alone, without the orbital moments that spin–orbit coupling brings. The real moments on neptunium, and their order, may be quite different, or they may vanish.", "With spin–orbit coupling a gap in r²SCAN+U is usually too narrow, so it needn't be nearer the real one than the gap without.", "r²SCAN+U can choose the wrong magnetic order, or give one to a crystal that really has none.", "With a U, an order of the f orbitals can distort a crystal far more than it really does."], "structure": {"cell": {"a": 3.87, "b": 6.711, "c": 9.018, "alpha": 90.31, "beta": 90.72, "gamma": 91.06}, "sites": [["Y", "1a", 0, 0, 0], ["Y", "1e", 0.5, 0.5, 0], ["Np", "2i", 0.0043, 0.3313, 0.6684], ["Np", "2i", 0.4952, 0.8354, 0.6711], ["O", "2i", 0.0148, 0.0009, 0.7414], ["O", "2i", 0.0147, 0.6611, 0.1011], ["O", "2i", 0.0216, 0.3334, 0.4282], ["O", "2i", 0.478, 0.498, 0.7335], ["O", "2i", 0.4804, 0.8328, 0.4103], ["O", "2i", 0.4911, 0.1737, 0.0857]], "relaxed_in": "r²SCAN+U (U = 1 eV on Np)", "starting_structure": "a calculated one from the Alexandria database"}, "values": {"curie_temperature_K": null}, "ground_state": {"method": "r²SCAN+U", "program": "dft", "energy_above_hull_meV_per_atom": 19, "magnetic_order": "ferromagnetic"}, "notes_on_the_results": {"notes": ["Because of the f moments of Np, none of the figures below is given as a value.", "In this calculation it is an insulator, with a gap of 0.39 eV. That is judged on a k-mesh, between whose points so narrow a gap may close. Its spins are Np2 2.86 and Np1 2.14 μB, with what they induce around them. Spin–orbit coupling is left out, and the functional describes the f moments of Np badly, so what follows may be far from the truth.", "The chief couplings in meV, each with the first atom's number of such neighbours: Np2–Np1 +18.5 (1 at 3.75 Å), +3.9 (1 at 3.82 Å), +4.5 (2 at 3.85 Å), +1.4 (1 at 3.85 Å), +0.39 (1 at 6.35 Å); Np1–Np1 +5.7 (1 at 3.80 Å), +5.2 (2 at 3.87 Å); Np2–Np2 +3.3 (1 at 3.81 Å), +0.02 (2 at 3.87 Å). They are chosen by strength, number and nearness, and the strongest left out is Np2–Np1 +1.6 (1 at 3.95 Å).", "All of one atom's couplings add up to: Np2 +39.1, Np1 +52.4 meV. The model fades them out between 7 and 14 Å, and each sum is of the faded ones, though the chief couplings are given whole.", "In the model this order is stable against every small turn, so no spiral, canting or other order lies lower.", "In a classical Monte Carlo (UppASD) it orders at 102 K, against 179 K in mean field. The Curie–Weiss temperature is +164 K for these classical spins.", "Magnons, by UppASD's linear spin-wave theory without anisotropy: their band is 68 meV wide, and the stiffness D of ħω = Dq² is 54 meV Å², the geometric mean of three principal values that run from 26 to 82. That is an exchange stiffness A of 0.93 pJ/m.", "With the same couplings, quantum spins that all had one S would have mean-field and Curie–Weiss temperatures (S + 1)/S times as large as these classical ones. But the model's moments differ in size, and if the real spins do too, no such factor holds.", "The remaining notes are on the crystal's structure and ground state.", "The crystal's relaxation began in space group P-3m1 with 9 atoms in the primitive cell, and didn't keep that symmetry."]}, "run_times": {"this_property": ["r²SCAN single point (36 atoms, 32 k-points, spin-polarised, light settings): 70 s on 16 vCPUs (Intel Xeon).", "r²SCAN single point with exchange couplings (36 atoms, 72 k-points, spin-polarised): 63 min on 32 vCPUs (Intel Xeon).", "UppASD, classical Heisenberg Monte Carlo temperature scan with the model's ground state and spin waves (8 spins and 844 couplings per cell, supercells of some thousands of spins): 17 s on 16 vCPUs (Intel Xeon).", "Together these used 34 vCPU-hours."]}}